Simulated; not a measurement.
{"material": "amorphous Sb₃₅Se₆₅", "family": "infrared chalcogenide glasses", "design": {"base": "Se", "second": "Sb", "second_percent": 35, "third": null, "third_percent": 0, "fourth": null, "fourth_percent": 0}, "nominal_atomic_percent": {"Sb": 35.0, "Se": 65.0}, "method": "One cell of this glass, which learned potentials quenched from the melt and DFT then relaxed. One cell's values scatter about the glass's. The melts were cooled under a load, which was chosen to bring six trial glasses near their measured densities. So fast a quench leaves more disorder than a real glass has, and the composition may really crystallise or unmix. VASP then calculated the cells in r²SCAN+rVV10 at one k-point, without spin. A cell counts as relaxed if no force is over 0.15 eV/Å. A learned potential proposes how the ions follow a strain or a field, and directions in which it slides are pinned. That can leave one cell's modulus a fifth too high. The moduli are Voigt's averages, an upper bound. Neighbours are counted within 0.4 Å of the sum of their covalent radii but not across four-membered rings, and their means are over the atoms. The mean bond length averages each kind of bond's median. The formation energy is from the elements' crystals and molecules, whose runs had their own cutoff and k-meshes, with no correction. The electrons' responses are plain r²SCAN's. The spectrum is of independent electrons on a finer mesh, with the empty bands raised by HSE06's shift. Tauc's line is fitted where α is 100,000 to 400,000 per cm. The index is at 1550 nm, from that spectrum alone. The index leaves out the defects' absorption, below the Tauc gap or under 0.25 eV in r²SCAN. A nearly gapless cell's index can be a fifth from the others'.", "check_against_measurements": {"summary": "Against measurements on chalcogenide films and glasses, this method's mean error, and its root-mean-square error in a change, were: density 3% low and 4% (32 cases, and 1 with no value); Young's modulus 14% low and 20% (32 cases); index 7% high and 11% (18 cases); dielectric constant κ 4% high and 24% (8 cases, and 2 with no value); Tauc gap 22% low and 29% (27 cases). Over amorphous materials of all sorts, they were 1% high and 2% for 50 bond lengths, and 1% high and 13% for 53 coordination numbers. Between like materials the Tauc gap did no better than predicting no change. There were too few cases to judge dielectric constant κ. No formation energy or thermal conductivity was compared.", "properties": {"density": {"bar": "met", "least_change_taken_as_resolved": "10%"}, "Young's modulus": {"bar": "missed, with an error in a change of 20%, against a bar of 13% and 44% for predicting no change", "least_change_taken_as_resolved": "22%"}, "refractive index": {"bar": "missed, with an error in a change of 11%, against a bar of 3.5% and 22% for predicting no change", "least_change_taken_as_resolved": "13%"}, "mean bond length": {"bar": "missed, with an error in a change of 2.7% among films, against a bar of 2% and 22% for predicting no change", "least_change_taken_as_resolved": "4%"}, "mean coordination number": {"bar": "missed, with an error in a change of 13% (15% among films), against a bar of 10% and 69% for predicting no change", "least_change_taken_as_resolved": "17%"}}, "failed": {"Tauc gap, between like materials": "an error in a change of 29%, against a bar of 9% and 24% for predicting no change"}}, "atoms_in_the_cell": {"Sb": 34, "Se": 64}, "density_g_per_cm3": 5.213, "youngs_modulus_gpa": 20.937, "mean_bond_length_angstrom": 2.63, "formation_energy_ev_per_atom": -0.141, "bulk_modulus_gpa": 18.017, "shear_modulus_gpa": 8.014, "failures": [], "structure_from_the_learned_potential": {"cubic_cell_side_angstrom": 14.247, "positions_angstrom": {"Sb": [[7.497, 12.318, 0.301], [11.417, 8.722, 7.413], [8.341, 8.334, 5.368], [0.015, 2.915, 8.963], [3.162, 6.526, 11.202], [0.779, 12.524, 5.895], [3.94, 2.865, 11.153], [10.85, 11.812, 4.374], [0.962, 1.359, 0.567], [8.036, 1.661, 6.144], [9.322, 12.101, 8.004], [10.474, 3.413, 9.383], [5.346, 4.206, 7.49], [13.431, 7.146, 12.05], [6.142, 0.559, 9.317], [4.31, 10.981, 2.285], [4.844, 7.796, 6.033], [8.575, 5.594, 12.922], [1.476, 6.895, 0.684], [8.005, 2.136, 0.929], [9.312, 4.484, 3.285], [11.341, 7.743, 1.051], [14.204, 11.259, 10.825], [2.829, 5.067, 3.769], [9.425, 0.179, 11.56], [12.19, 5.059, 6.508], [8.383, 8.668, 10.88], [5.338, 6.511, 0.75], [0.843, 1.893, 4.732], [6.077, 11.898, 5.272], [2.799, 9.806, 8.857], [13.078, 0.294, 11.722], [5.721, 11.461, 11.439], [1.293, 8.977, 4.858]], "Se": [[11.406, 11.058, 10.338], [0.461, 10.574, 7.922], [10.246, 2.686, 11.888], [8.622, 6.083, 10.378], [5.874, 10.329, 0.251], [10.723, 9.133, 4.615], [9.391, 11.064, 1.611], [3.513, 8.08, 13.741], [10.306, 3.291, 1.194], [5.699, 8.94, 10.83], [3.594, 1.328, 0.553], [6.819, 3.869, 2.414], [9.933, 6.628, 7.188], [3.682, 13.515, 13.661], [1.437, 13.779, 3.321], [8.427, 0.469, 2.982], [9.102, 6.831, 2.191], [7.849, 4.196, 6.683], [13.197, 11.001, 3.248], [3.327, 2.607, 4.478], [8.477, 12.894, 5.619], [8.835, 0.892, 8.596], [5.557, 0.979, 6.72], [2.713, 4.393, 9.446], [13.482, 7.251, 6.868], [8.536, 8.15, 13.431], [11.211, 1.92, 5.227], [0.534, 4.047, 6.653], [8.147, 9.685, 7.598], [3.603, 0.563, 10.063], [14.205, 13.535, 9.631], [2.762, 11.255, 10.97], [6.249, 3.363, 9.86], [13.671, 13.098, 2.304], [1.219, 5.366, 12.594], [14.122, 8.883, 13.874], [0.396, 3.349, 1.988], [12.29, 4.951, 3.796], [1.784, 0.418, 6.873], [10.774, 0.643, 3.346], [2.492, 11.93, 0.619], [8.378, 11.478, 12.195], [11.793, 5.778, 13.663], [6.883, 0.578, 11.972], [6.976, 10.021, 3.722], [2.384, 7.256, 6.498], [12.694, 4.869, 9.777], [1.357, 7.863, 9.914], [13.119, 6.98, 2.912], [2.682, 8.417, 2.735], [11.114, 12.034, 0.212], [0.519, 2.195, 12.335], [5.387, 13.298, 3.158], [3.488, 4.725, 1.234], [5.693, 6.715, 8.232], [10.478, 0.005, 14.072], [11.713, 12.272, 6.792], [6.196, 12.194, 8.924], [5.923, 5.176, 12.886], [2.89, 11.042, 5.3], [13.937, 12.559, 13.145], [11.404, 8.722, 10.313], [5.275, 5.73, 4.494], [12.008, 1.566, 8.379]]}}, "structure_relaxed_by_dft": {"cubic_cell_side_angstrom": 14.308, "positions_angstrom": {"Sb": [[7.467, 12.341, 0.38], [11.403, 8.79, 7.504], [8.394, 8.285, 5.36], [0.139, 2.945, 9.031], [3.134, 6.649, 11.321], [0.653, 12.596, 5.851], [3.904, 2.871, 11.295], [10.868, 11.848, 4.366], [1.037, 1.431, 0.552], [7.993, 1.748, 6.124], [9.177, 12.114, 7.994], [10.638, 3.459, 9.468], [5.265, 4.252, 7.479], [13.437, 7.246, 12.195], [6.21, 0.698, 9.344], [4.215, 11.039, 2.294], [4.847, 7.811, 5.96], [8.616, 5.63, 13.083], [1.471, 6.888, 0.763], [8.211, 2.133, 0.918], [9.439, 4.445, 3.371], [11.41, 7.795, 1.134], [0.04, 11.247, 10.894], [2.801, 5.045, 3.713], [9.495, 0.187, 11.545], [12.277, 5.135, 6.621], [8.388, 8.682, 11.001], [5.33, 6.619, 0.685], [0.743, 1.967, 4.859], [6.181, 11.656, 5.234], [2.814, 9.851, 8.821], [13.284, 0.312, 11.715], [5.795, 11.596, 11.462], [1.301, 9.03, 4.783]], "Se": [[11.451, 11.206, 10.283], [0.478, 10.617, 7.878], [10.347, 2.651, 11.953], [8.76, 6.092, 10.533], [5.823, 10.387, 0.283], [10.751, 9.196, 4.654], [9.444, 11.101, 1.615], [3.451, 8.152, 13.795], [10.513, 3.262, 1.314], [5.682, 9.077, 10.843], [3.675, 1.31, 0.639], [6.973, 3.813, 2.424], [9.957, 6.676, 7.286], [3.742, 13.576, 13.769], [1.294, 13.953, 3.379], [8.545, 0.359, 2.905], [9.201, 6.772, 2.265], [7.779, 4.254, 6.729], [13.204, 11.107, 3.199], [3.244, 2.626, 4.501], [8.402, 12.93, 5.587], [8.836, 0.908, 8.526], [5.552, 1.025, 6.765], [2.707, 4.43, 9.578], [13.498, 7.356, 6.994], [8.531, 8.192, 13.563], [11.363, 1.164, 5.417], [0.593, 4.186, 6.757], [8.005, 9.683, 7.566], [3.707, 0.574, 10.13], [14.19, 13.464, 9.588], [2.763, 11.45, 10.843], [6.207, 3.406, 9.886], [13.665, 13.196, 2.236], [1.148, 5.486, 12.701], [14.121, 8.902, 14.094], [0.457, 3.484, 1.868], [12.417, 5.024, 3.891], [1.647, 0.451, 6.888], [10.913, 0.549, 3.254], [2.443, 12.047, 0.642], [8.363, 11.477, 12.29], [11.841, 5.828, 13.773], [6.96, 0.58, 11.966], [7.12, 9.898, 3.599], [2.383, 7.355, 6.474], [12.851, 4.88, 9.883], [1.363, 7.984, 9.991], [13.189, 7.039, 2.983], [2.856, 8.397, 2.794], [11.167, 12.047, 0.174], [0.891, 2.056, 12.226], [5.465, 13.213, 3.189], [3.533, 4.778, 1.186], [5.668, 6.768, 8.196], [10.567, 14.26, 14.012], [11.65, 12.287, 6.836], [6.244, 12.38, 8.951], [5.948, 5.263, 12.902], [2.8, 11.167, 5.148], [14.027, 12.598, 13.158], [11.258, 8.903, 10.419], [5.246, 5.666, 4.537], [12.145, 1.568, 8.511]]}}, "run_times": ["melt and quench on a learned NEP in LAMMPS, and an anneal on PET-MAD-S 1.6, 6 runs (97 to 102 atoms): 895 to 1,248 s each on 4 vCPUs (AMD EPYC).", "r²SCAN+rVV10 relaxation in VASP, 5 runs (97 to 102 atoms): 629 to 2,521 s each on 16 vCPUs (AMD EPYC, Intel Xeon).", "r²SCAN response to a field in VASP, with no result, 3 runs: 73 to 115 s each on 16 vCPUs (AMD EPYC, Intel Xeon).", "r²SCAN+rVV10 elastic constants in VASP, 5 runs (97 to 102 atoms): 708 to 1,357 s each on 16 vCPUs (AMD EPYC, Intel Xeon).", "HSE06 levels in VASP, 4 runs (97 to 102 atoms): 157 to 192 s each on 16 vCPUs (AMD EPYC, Intel Xeon).", "r²SCAN optical spectrum in VASP, 4 runs (97 to 102 atoms): 358 to 803 s each on 16 vCPUs (AMD EPYC, Intel Xeon).", "r²SCAN response to a field in VASP (98 atoms): 2,030 s on 16 vCPUs (AMD EPYC).", "r²SCAN+rVV10 force constants in VASP (98 atoms): 570 s on 16 vCPUs (AMD EPYC)."]}